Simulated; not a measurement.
{"formula": "CaMn2F6", "space_group": "P4_2/mnm", "property": "lattice thermal conductivity", "of": {"temperature_K": 300}, "method": {"name": "the phonons' Boltzmann equation with three-phonon, four-phonon and isotope scattering but none by spins, and wave-like tunnelling between branches, on forces from r²SCAN+U", "program": "The DFT code, phono3py 4.13 and FourPhonon 1.3, with our own scripts for the force constants", "known_error": "In our test of r²SCAN near 300 K on 44 crystals that are bonded in three dimensions, it lay typically 13% above single crystals' measured values and 50% above polycrystals', and one in ten was off by a factor of 2. None of those was a metal or a magnet, or held hydrogen."}, "notes": ["The crystal is taken as perfectly ordered, and any mixing of its elements on one kind of site, as in a solid solution, would usually lower the conductivity, and greatly if their masses differ widely.", "The conductivity is a mean over directions, for the perfect lattice as it is at 0 K, whether or not that survives to this temperature.", "The force constants were fitted to the forces in 66 randomly displaced supercells, with Born charges found by perturbation theory with PBEsol+U, on the crystal as relaxed in that, with a U of 3.9 eV on Mn.", "The forces are those of the antiferromagnetic state that was calculated, at 0 K. Heat that the spins carry is left out, and so is their scattering of phonons. That scattering would lower the lattice's part, above all where the spins are disordered. In our test at 300 K, MnF₂, MnO and MnTe, and NiO and Fe₂O₃ with a U, came out at 0.7 to 1.4 times their measured conductivities, but Cr₂O₃ at 3.4 times.", "The strongest bonds set the cubic forces' share, which says little of a loosely held atom.", "The carriers' medians are weighted by the heat that each mode carries, and that of the free path needn't be the product of the other two. These medians follow whichever modes still carry the heat, so more scattering can raise them.", "Branches are counted from the lowest at each wavevector.", "The phonons' mesh has 405 wavevectors, and a listed mode's share of the heat is that of all its equivalent wavevectors together. The modes nearest Γ also stand for the longer waves that the mesh misses, so their shares, and those of the lowest frequencies, depend on the mesh. The four-phonon rates are sampled at random, so the lifetime and share of a mode that is scattered mostly that way can be far off.", "Tunnelling between branches is in the conductivity, and is left out of the shares of the heat and of the medians.", "An element's sites are numbered in the order in which the structure lists them.", "The heat capacity and the diffusivity too are the vibrations' alone.", "Wavevectors q are in the reciprocal axes of the conventional cell.", "The remaining notes are on the crystal's structure and ground state.", "In our tests on five chlorides and bromides, the gap in r²SCAN with a U was up to 1.5 eV too narrow. We have tested no fluoride, whose gap may be several eV too narrow.", "r²SCAN+U can choose the wrong magnetic order, or give one to a crystal that really has none."], "structure": {"cell": {"a": 4.986, "c": 10.163}, "sites": [["Ca", "2a", 0, 0, 0], ["Mn", "4e", 0, 0, 0.3328], ["F", "4f", 0.3154, 0.3154, 0], ["F", "8j", 0.3001, 0.3001, 0.3259]], "relaxed_in": "r²SCAN+U (U = 1.7 eV on Mn)", "starting_structure": "a calculated one from the Alexandria database"}, "values": {"conductivity_W_per_m_K": 4.5, "conductivity_by_axis_W_per_m_K": {"a": 4.1, "b": 4.1, "c": 5.4}, "isotopically_pure_conductivity_W_per_m_K": 4.5, "conductivity_in_100_nm_grains_W_per_m_K": 3.9, "conductivity_by_axis_within_one_100_nm_grain_W_per_m_K": {"a": 3.5, "b": 3.5, "c": 4.7}, "frequency_below_which_heat_is_carried_in_100_nm_grains_cm-1": {"50%": 88, "90%": 212}, "percent_of_heat_by_the_lowest_three_branches_in_100_nm_grains": 39, "lattice_thermal_diffusivity_mm2_per_s": 1.7, "isochoric_heat_capacity_MJ_per_m3_K": 2.6, "heat_carriers": {"median_free_path_nm": 7.5, "median_speed_km_per_s": 2.7, "median_lifetime_ps": 2.6, "percent_of_heat_capacity_that_carries_half_the_heat": 2.9}, "frequency_below_which_heat_is_carried_cm-1": {"50%": 76, "90%": 198}, "percent_of_heat_by_frequency_cm-1": {"0 to 50": 30, "50 to 100": 33, "100 to 150": 13, "150 to 200": 13, "200 to 250": 4, "250 to 300": 3, "over 300": 3}, "percent_of_heat_by_branch": {"1": 22, "2": 16, "3": 9, "4": 5, "5": 4, "6": 3, "7 to 54": 41}, "modes_that_carry_the_most_heat": [{"branch": 3, "at": "q = (0, 0, 1/5)", "equivalent_wavevectors": 2, "frequency_cm-1": 44, "speed_km_per_s": 6.7, "lifetime_ps": 17, "percent_of_heat": 2.6}, {"branch": 1, "at": "q = (1/9, 0, 1/5)", "equivalent_wavevectors": 8, "frequency_cm-1": 27, "speed_km_per_s": 2.7, "lifetime_ps": 26, "percent_of_heat": 2.6}, {"branch": 1, "at": "q = (1/9, 0, 0)", "equivalent_wavevectors": 4, "frequency_cm-1": 20, "speed_km_per_s": 2.7, "lifetime_ps": 42, "percent_of_heat": 2.6}, {"branch": 2, "at": "q = (1/9, 0, 1/5)", "equivalent_wavevectors": 8, "frequency_cm-1": 37, "speed_km_per_s": 3.8, "lifetime_ps": 11, "percent_of_heat": 2.2}, {"branch": 1, "at": "q = (2/9, 1/9, 0)", "equivalent_wavevectors": 8, "frequency_cm-1": 42, "speed_km_per_s": 5.2, "lifetime_ps": 7.1, "percent_of_heat": 2.0}, {"branch": 2, "at": "q = (1/9, 1/9, 1/5)", "equivalent_wavevectors": 8, "frequency_cm-1": 42, "speed_km_per_s": 3.5, "lifetime_ps": 14, "percent_of_heat": 2.0}, {"branch": 2, "at": "q = (1/9, 0, 0)", "equivalent_wavevectors": 4, "frequency_cm-1": 33, "speed_km_per_s": 4.3, "lifetime_ps": 13, "percent_of_heat": 2.0}, {"branch": 1, "at": "q = (2/9, 1/9, 1/5)", "equivalent_wavevectors": 16, "frequency_cm-1": 41, "speed_km_per_s": 3.4, "lifetime_ps": 8.5, "percent_of_heat": 1.9}], "heat_capacity_weighted_anharmonic_linewidth_percent_of_frequency": 3.8, "cubic_forces_at_classical_thermal_displacements_percent_of_harmonic": 25, "four_phonon_percent_of_heat_carrying_phonons_scattering": 20, "tunnelling_percent_of_conductivity": 17}, "ground_state": {"method": "r²SCAN+U", "program": "dft", "energy_above_hull_meV_per_atom": 32, "magnetic_order": "antiferromagnetic"}, "notes_on_the_results": {"notes": ["The conductivity would be 27% higher without four-phonon scattering, and unchanged in the relaxation-time approximation.", "Our own correction for the longest sound waves, which phono3py's mesh samples poorly, gives 7% of the conductivity.", "The grains' walls are taken to scatter every phonon. The conductivity in grains includes 0.77 W/(m K) of tunnelling, which was calculated again with the walls' scattering added to the modes' widths. The values by axis within one grain include tunnelling.", "Tunnelling isn't calculated again for the mean values without four-phonon scattering and with one isotope of each element, but is held at 0.77 W/(m K).", "By the fitted force constants, the lowest optical mode at Γ is 43 cm⁻¹, moving the atoms mostly perpendicular to c, with 100% of its kinetic energy on F (62% on F2 and 38% on F1); and the lowest mode of the waves that double the cell, at A, is 42 cm⁻¹, moving the atoms mostly perpendicular to c, with 53% of its kinetic energy on F (39% on F2 and 14% on F1), 32% on Ca and 15% on Mn. A mode can be low because its atoms are heavy, so these shares needn't show which atom is held most loosely.", "A separate calculation of its harmonic spectrum, by frozen waves, found no imaginary mode at its own wavevectors."]}, "run_times": {"this_property": ["Drawing of randomly displaced supercells: 1 s on 4 vCPUs (Intel Xeon).", "r²SCAN+U single point, 70 runs (spin-polarised): from 14 s (54 atoms, 2×2×2 k-mesh) to 48 s (90 atoms, 8 k-points) on 16 vCPUs (AMD EPYC), summing to 31 min.", "PBEsol+U single point, 2 runs (18 atoms, spin-polarised): 18 s (75 k-points) and 31 s (144 k-points) on 4 vCPUs (AMD EPYC).", "PBEsol+U relaxation (18 atoms, 75 k-points, spin-polarised, 4 steps): 11 s on 16 vCPUs (AMD EPYC).", "PBEsol+U single point with band energies (18 atoms, 144 k-points, bands at 46 k-points, spin-polarised): 22 s on 16 vCPUs (AMD EPYC).", "PBEsol+U single point with band energies (18 atoms, 144 k-points, bands at 15 k-points, spin-polarised): 44 s on 4 vCPUs (AMD EPYC).", "PBEsol+U DFPT permittivity and Born charges with their ground state (18 atoms, 75 k-points, further k-points of its own for the field's response, spin-polarised): 28 s on 16 vCPUs (AMD EPYC).", "phono3py and FourPhonon, phonon Boltzmann transport with three-phonon scattering and randomly sampled four-phonon processes, after a fit of force constants to given forces (18 atoms, 405 three-phonon q-points): 2.5 min on 16 vCPUs (Intel Xeon).", "Together these used 9.3 vCPU-hours."]}}